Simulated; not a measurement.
{"formula": "Au2HfAl", "space_group": "Fm-3m", "property": "relaxed structure and ground state", "method": {"name": "MS2", "program": "VASP 6.6.1", "in_general": "The crystal is relaxed with density functional theory in VASP, a plane-wave PAW code, using MS2, a meta-GGA functional, with spin. DFT starts from a learned potential's guess (PET-MAD or PET-OMat) where that lies near the starting structure, and from the starting structure too where the guess goes far. A few collinear magnetic orders are tried wherever a moment survives, and the relaxation keeps the starting symmetry unless such an order lowers it. All this is at 0 K, for perfectly ordered crystals, without zero-point energy, spin–orbit coupling, a Hubbard U or long-range dispersion forces. VASP gives the energies, forces and stresses, and our own optimiser moves the atoms and the cell, with the stress corrected for the finite cutoff. In our tests, runs on one structure settled in states up to 0.17 eV per atom apart, and volumes were up to 8% too small."}, "values": {"volume_Å3_per_atom": 17.38, "density_g_per_cm3": 14.32, "formation_energy_eV_per_atom": -0.544, "band_gap_eV": 0.0, "magnetic_order": "none"}, "structure": {"cell": {"a": 6.527}, "sites": [["Au", "8c", 0.25, 0.25, 0.25], ["Hf", "4a", 0, 0, 0], ["Al", "4b", 0.5, 0.5, 0.5]], "relaxed_in": "MS2", "starting_structure": "a calculated one from the Materials Project", "before_relaxation": {"space_group": "Fm-3m", "cell": {"a": 6.624}, "sites": [["Au", "8c", 0.25, 0.25, 0.25], ["Hf", "4a", 0, 0, 0], ["Al", "4b", 0.5, 0.5, 0.5]]}}, "notes_on_the_results": {"notes": ["Relaxed Au₂HfAl: space group Fm-3m, 4 atoms in the primitive cell, 17.38 Å³ per atom, 14.32 g/cm³", "Neighbours: Au has 4 Al at 2.83 Å, 4 Hf at 2.83 Å and 6 Au at 3.26 Å. Hf has 8 Au at 2.83 Å and 6 Al at 3.26 Å. Al has 8 Au at 2.83 Å and 6 Hf at 3.26 Å.", "Formation energy: −0.544 eV per atom, from fcc Au (space group Fm-3m), hcp Hf (space group P6_3/mmc) and fcc Al (space group Fm-3m).", "Magnetism: no moments. No lower state came from starting with parallel spins.", "Band gap (MS2): none, so it is a metal. The density of states at the Fermi level, averaged over about 0.1 eV, is 0.29 per eV per atom."]}, "run_times": {"this_calculation": ["VASP, MS2 single point, 3 runs (4 atoms, light settings): from 36 s (7×7×7 k-mesh) to 1.7 min (4×4×4 k-mesh, spin-polarised) on 4 vCPUs (AMD EPYC), summing to 3.8 min.", "The learned potential PET-OMat, finite-difference Hessian to precondition DFT's relaxation, 2 runs (4 atoms): 7 to 12 s each on 4 vCPUs (AMD EPYC).", "VASP, MS2 relaxation (4 atoms, 7×7×7 k-mesh, 3 steps): 2.1 min on 4 vCPUs (AMD EPYC).", "VASP, MS2 relaxation (4 atoms, 12×12×12 k-mesh, 3 steps): 4.7 min on 16 vCPUs (AMD EPYC).", "VASP, MS2 single point with band energies (4 atoms, 9×9×9 k-mesh, bands at 72 k-points): 2.6 min on 4 vCPUs (AMD EPYC).", "Together these used 1.8 vCPU-hours."]}}